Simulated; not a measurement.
{"formula": "Mn3Rh4Ga", "space_group": "I4/mmm", "property": "altermagnetism and spin splitting", "method": {"name": "r²SCAN", "program": "dft", "known_error": "Its classing of a given order agreed with a second analysis for all 137 antiferromagnets in our tests, so it is as sure as the calculated order and structure."}, "notes": ["The remaining notes are on the crystal's structure and ground state.", "r²SCAN can give a metal moments that are too large, or that the real one lacks, and can choose the wrong order.", "r²SCAN's large moments on Mn made several metals' volumes over 5% too large in our tests."], "caution": "The crystal's structure or ground state is in some doubt; see the notes after the results.", "structure": {"cell": {"a": 4.243, "c": 12.3}, "sites": [["Mn", "2a", 0, 0, 0], ["Mn", "4e", 0, 0, 0.2501], ["Rh", "8g", 0, 0.5, 0.1226], ["Ga", "2b", 0, 0, 0.5]], "relaxed_in": "r²SCAN", "starting_structure": "a calculated one from the Alexandria database"}, "values": {"is_altermagnet": false, "largest_spin_moment_within_a_sphere_μB": 3.92}, "ground_state": {"method": "r²SCAN", "program": "dft", "energy_above_hull_meV_per_atom": 2, "magnetic_order": "antiferromagnetic"}, "notes_on_the_results": {"notes": ["In the calculated order, spins are opposed in half of the Mn2–Mn2 pairs at 3.00 Å and in none of the Mn1–Mn2 pairs at 3.08 Å. An element's sites are numbered as they come in the structure. The real crystal's pattern can be another.", "It isn't an altermagnet, since a translation takes one spin's atoms to the other's, which makes the two spins' bands the same at every k-point. None of the orders that were searched is one.", "The remaining notes are on the crystal's structure and ground state.", "In its magnetic order, a distortion strains the crystal by up to 0.4%, which is averaged out in the structure that is given."]}}